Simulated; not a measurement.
{"formula": "CeCu2NpO2S2", "space_group": "P4mm", "property": "band gap", "method": {"name": "HSE06, without phonons or spin–orbit coupling", "program": "dft", "known_error": "We have no test on such magnets, and in our tests on four magnetic dioxides of actinides HSE06 missed the measured gap by 0.3 eV on average."}, "notes": ["The least direct gap is taken within one spin.", "Spin–orbit coupling, which is left out, splits a partly filled f shell, and may change this gap markedly.", "The remaining notes are on the crystal's structure and ground state.", "r²SCAN leaves the 4f electron of trivalent Ce at the Fermi level, which can make an insulator a metal. A partly filled 4f shell has several states in r²SCAN, and a calculation can end in one that is up to 0.1 eV per atom above the lowest.", "A partly filled 5f shell has several states in r²SCAN, and a calculation can end in one that is up to 0.1 eV per atom above the lowest, with another gap and another ranking of the magnetic orders.", "The ground state's moments on neptunium are the spins alone, without the orbital moments that spin–orbit coupling brings. The real moments on neptunium, and their order, may be quite different, or they may vanish.", "r²SCAN puts the filled 5f levels of neptunium too high and the empty ones too low, so the real gap may be much wider than r²SCAN's.", "r²SCAN can choose the wrong magnetic order, or give one to a crystal that really has none."], "caution": "The crystal's structure or ground state is in some doubt; see the notes after the results.", "values": {"band_gap_eV": 1.88, "gap_type": "indirect", "valence_top_at": "A", "conduction_bottom_at": "Γ", "least_direct_gap_eV": 2.22, "least_direct_gap_at": "Γ", "band_gap_with_spin_orbit_eV": null}, "structure": {"cell": {"a": 3.917, "c": 8.438}, "sites": [["Ce", "1a", 0, 0, 0], ["Cu", "2c", 0.5, 0, 0.3548], ["Np", "1b", 0.5, 0.5, 0.6995], ["O", "2c", 0.5, 0, 0.8502], ["S", "1a", 0, 0, 0.5193], ["S", "1b", 0.5, 0.5, 0.1911]], "relaxed_in": "r²SCAN", "starting_structure": "a calculated one from the Open Quantum Materials Database"}, "ground_state": {"method": "r²SCAN", "program": "dft", "energy_above_hull_meV_per_atom": 71, "band_gap_eV": 0.25, "band_gap_with_spin_orbit_eV": 0.22, "magnetic_order": "ferromagnetic", "kind_of_order_is_decided_in_this_method": false}, "notes_on_the_results": {"notes": ["Both edges belong to the majority spin.", "HSE06 with spin–orbit coupling isn't set up here for magnets. The change that the coupling makes in r²SCAN would leave a gap of 1.85 eV, but what it does to this partly filled shell there needn't hold in HSE06.", "The remaining notes are on the crystal's structure and ground state.", "A distortion to a lower symmetry shifts atoms by up to 0.03 Å, which is averaged out in the structure that is given."]}, "run_times": {"this_property": ["HSE06 single point with band energies, 2 runs (8 atoms, 60 k-points, bands at 8 k-points, spin-polarised): 12 min each on 16 vCPUs.", "PBEsol+U single point, 2 runs (8 atoms, 18 k-points, spin-polarised): 28 s to 1.8 min each on 4 vCPUs (Intel Xeon).", "PBEsol+U search for the lowest filling of the orbitals (8 atoms, 18 k-points, spin-polarised, light settings): 85 s on 4 vCPUs (Intel Xeon).", "Together these used 6.8 vCPU-hours."]}}